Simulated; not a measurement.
{"material": "amorphous SiO₂/largely crystalline HfO₂ with an oxide layer of 50% Mg and 50% Sm", "family": "dipole layers between amorphous silica and largely crystalline hafnia", "design": {"dopant": "Mg", "codopant": "Sm", "share": 50}, "added_cations_1e14_per_cm2": {"Mg": 3.63, "Sm": 3.63}, "method": "Learned potentials made this structure. NEP89 quenched the two films, and PET-MAD relaxed them, and then, with every mass set to 25 u, melted the middle of the stack at 5000 K, held it at 3200 K for 4.5 ps, cooled it to 1400 K in 9 ps and then to 100 K, and relaxed it. r²SCAN in our DFT code at 500 eV (PAW, Γ point, dipole correction) then relaxed it for up to 12 steps, towards 0.12 eV/Å. Atoms tagged 0 stayed where the potentials put them, and those tagged 2 moved as one body. The undoped stacks' and crystalline oxides' values were calculated beforehand in our DFT code, with the same PAW files. A threshold shift is the vacuum step of a blank, which is the same stack with a layer of HfO₂, less this stack's. The learned potential is poor for open 4f shells, so it melted Y in place of Sm, and only the DFT relaxation tells the two apart. There Sm is trivalent, with its 4f electrons held in the core, so their levels are left out of the gap.", "check_against_measurements": "This method missed its check: for six elements, differences between mean shifts were 0.32 V off, where 0.25 was allowed and predicting no change gives 0.44. That supports a large change's direction, and not its size. The other quantities are unchecked. No measured shift was compared for Sm.", "limits": "There is no silicon channel, gate metal or fixed charge, and the layer was put at the interface by hand. The potentials have no explicit long-range electrostatics. PET-MAD's energies favour large dipoles more than r²SCAN's do, so it probably exaggerates differences between layers. The slab's free faces can set its gap. The melt's height is fixed by an assumed volume for each oxide, which the added thickness mostly repeats.", "note": "This is one small glass. Its step scatters from glass to glass by 0.6 to 1.2 V, depending on the layer, so only the mean of many is a prediction. A state's shares are as our DFT code divides it among the atoms, and another division would give other shares.", "caution": "Some of these results are doubtful; see the notes after them.", "zero_of_the_shifts": "The blank only adds HfO₂ to HfO₂, which should shift nothing, yet its vacuum step lies 0.26 ± 0.05 V from that of the stack with no layer, for an unknown cause. So the zero of these shifts is unsure by about that much, and those from the blank were mostly more negative than the measured ones.", "threshold_shift_of_all_cells_V": {"mean": -0.436, "standard_error": 0.072, "cells": 128, "mean_from_the_stack_with_no_layer": -0.172}, "r2SCAN": {"vacuum_step_hafnia_less_silica_eV": -0.841, "slab_gap_eV": 4.306, "highest_filled_state_shares": {"Si": 0.0, "O": 0.95, "Hf": 0.04, "Sm": 0.0, "Mg": 0.0}, "lowest_empty_state_shares": {"Si": 0.0, "O": 0.39, "Hf": 0.6, "Sm": 0.0, "Mg": 0.0}, "threshold_shift_V": -0.532, "largest_force_left_eV_per_angstrom": 0.069, "dopants": {"Mg": {"effective_coordination_number": 4.02, "oxygen_bond_angstrom": 2.006, "share_of_its_oxygens_on_Si": 0.62, "share_of_its_oxygens_on_Hf": 0.38}, "Sm": {"effective_coordination_number": 5.47, "oxygen_bond_angstrom": 2.333, "share_of_its_oxygens_on_Si": 0.53, "share_of_its_oxygens_on_Hf": 0.58}}, "Si_O_Si_bridges": 41, "oxygens_on_one_Si": 14, "O_O_bonds": 0}, "structure_from_the_learned_potentials": {"cell_angstrom": [10.5, 10.5, 29.0], "elements": "Si Si Si O Si O Si O O O O Si Si Si Si O O Si O Si Si O O Si O Si O O Si O O Si O Si O Si Si O Si Si Si O O O O O O O O Si O O O O Si O O O O O O O O O O O O O O O O O O Hf Hf O O O O O O O O O Hf O O O O O O O O Hf O O O Hf O Hf O O Hf O Hf Hf Hf O O O Hf O O Hf Hf O O Hf O O Hf Hf O O O Hf Hf O O Hf Hf O Hf O O O O Hf Hf O O Hf O O O Sm O Sm O O Mg Sm O Mg O Mg O Sm O O Mg O", "tags": "101111000111011101011101101001101000010001110000010101001001000001010111211112112111222122212111221211221122222222112222112121111211212112121221111111111111111111", "positions_angstrom": [[2.904, 7.166, 11.615], [4.583, 10.281, 6.331], [5.681, 6.052, 11.254], [0.763, 1.197, 11.276], [0.806, 10.381, 16.904], [8.333, 4.046, 10.284], [7.96, 3.932, 8.716], [3.571, 0.845, 5.573], [2.392, 4.998, 7.835], [1.324, 3.223, 13.288], [5.846, 6.868, 9.884], [8.625, 6.462, 12.103], [2.43, 1.911, 6.09], [4.027, 0.828, 11.823], [4.533, 3.157, 10.609], [3.328, 0.572, 10.229], [4.439, 0.126, 7.934], [1.636, 2.622, 11.781], [9.932, 1.533, 7.589], [9.467, 3.757, 11.397], [9.612, 1.004, 11.446], [4.462, 6.678, 12.168], [4.771, 2.489, 9.111], [4.773, 9.666, 14.177], [5.317, 4.518, 10.896], [3.667, 1.329, 8.735], [2.973, 6.574, 10.083], [2.744, 3.464, 5.661], [8.448, 7.494, 6.887], [9.173, 7.38, 13.281], [3.142, 4.887, 14.925], [3.612, 7.319, 6.618], [2.004, 6.523, 12.822], [7.721, 10.218, 6.149], [0.664, 5.128, 5.969], [2.115, 6.365, 8.666], [6.062, 6.389, 8.356], [9.047, 2.376, 12.132], [2.249, 4.91, 6.21], [8.604, 1.15, 8.443], [9.87, 1.815, 5.985], [2.931, 3.254, 10.908], [0.303, 8.894, 10.06], [9.006, 6.96, 10.632], [9.361, 3.34, 5.648], [0.924, 1.578, 5.52], [7.606, 2.42, 8.258], [9.434, 7.773, 8.165], [8.337, 8.736, 5.847], [10.123, 7.567, 9.585], [4.711, 6.505, 7.496], [5.127, 1.996, 11.593], [7.852, 10.403, 7.762], [9.323, 10.305, 12.417], [9.651, 4.77, 6.391], [9.295, 4.494, 7.964], [0.632, 6.325, 9.272], [6.132, 10.405, 5.804], [3.072, 6.178, 5.561], [9.365, 5.004, 12.476], [4.128, 8.732, 6.031], [7.008, 7.414, 7.581], [8.808, 6.131, 6.057], [6.715, 4.896, 8.346], [2.352, 7.602, 7.627], [0.777, 9.397, 15.579], [8.712, 0.802, 5.406], [2.622, 8.718, 11.806], [2.51, 1.845, 7.717], [8.95, 0.872, 9.978], [7.011, 6.194, 12.158], [0.501, 3.635, 10.956], [8.604, 1.66, 23.521], [0.782, 6.943, 19.516], [9.034, 10.313, 19.385], [7.676, 8.571, 19.231], [0.991, 4.042, 16.053], [8.574, 3.411, 21.566], [5.409, 7.909, 17.818], [8.507, 8.212, 15.832], [0.919, 8.646, 23.594], [4.378, 0.24, 18.018], [7.26, 0.833, 19.235], [1.975, 4.468, 18.528], [4.728, 5.148, 22.051], [8.607, 8.652, 23.53], [8.571, 10.399, 21.574], [6.279, 9.04, 14.409], [5.848, 3.402, 21.754], [3.358, 1.653, 23.533], [8.577, 6.91, 21.565], [4.502, 1.665, 20.028], [0.604, 6.905, 21.765], [3.747, 3.339, 19.059], [2.438, 7.062, 18.358], [7.251, 5.009, 19.803], [3.359, 8.643, 23.521], [7.318, 6.901, 23.147], [2.108, 1.97, 19.235], [9.984, 5.156, 22.052], [3.714, 2.677, 16.958], [1.106, 1.407, 16.456], [7.312, 3.406, 23.147], [3.325, 6.882, 21.573], [4.246, 6.871, 19.092], [3.008, 0.255, 19.462], [9.984, 8.651, 22.064], [3.318, 10.405, 21.576], [3.319, 3.393, 21.567], [3.357, 5.139, 23.527], [9.984, 1.654, 22.059], [0.917, 1.654, 23.589], [0.914, 5.154, 23.585], [7.315, 10.403, 23.155], [6.013, 9.739, 18.764], [1.752, 9.874, 18.132], [0.596, 3.404, 21.768], [2.069, 10.4, 23.164], [6.168, 8.649, 23.578], [0.597, 10.401, 21.781], [7.655, 3.041, 19.507], [2.34, 5.42, 16.732], [6.163, 5.152, 23.576], [4.486, 8.792, 19.945], [8.604, 5.16, 23.518], [6.632, 7.837, 16.221], [5.388, 1.469, 16.627], [4.462, 5.096, 19.968], [10.037, 5.43, 19.975], [2.067, 6.896, 23.158], [8.298, 6.52, 19.238], [8.749, 3.433, 18.024], [4.727, 1.653, 22.057], [4.338, 5.398, 17.462], [6.165, 1.659, 23.58], [9.735, 1.653, 19.883], [6.255, 3.03, 15.705], [4.735, 8.647, 22.054], [6.128, 4.674, 16.796], [5.843, 10.403, 21.77], [10.285, 8.633, 20.0], [2.068, 3.4, 23.156], [5.85, 6.898, 21.756], [10.041, 6.909, 18.028], [7.393, 6.181, 17.396], [0.769, 5.196, 13.996], [1.221, 6.755, 15.561], [8.437, 9.265, 13.978], [4.765, 10.126, 12.59], [3.801, 8.4, 14.52], [4.278, 6.361, 14.195], [2.499, 2.485, 15.097], [4.427, 0.546, 15.036], [10.278, 7.839, 16.393], [2.769, 1.407, 12.662], [1.634, 9.951, 10.752], [5.88, 3.145, 18.311], [0.391, 2.942, 18.112], [5.875, 6.2, 15.307], [6.52, 10.146, 16.845], [1.88, 8.253, 14.334], [9.794, 10.31, 17.547]]}, "structure_after_r2SCAN": {"cell_angstrom": [10.5, 10.5, 29.0], "elements": "Si Si Si O Si O Si O O O O Si Si Si Si O O Si O Si Si O O Si O Si O O Si O O Si O Si O Si Si O Si Si Si O O O O O O O O Si O O O O Si O O O O O O O O O O O O O O O O O O Hf Hf O O O O O O O O O Hf O O O O O O O O Hf O O O Hf O Hf O O Hf O Hf Hf Hf O O O Hf O O Hf Hf O O Hf O O Hf Hf O O O Hf Hf O O Hf Hf O Hf O O O O Hf Hf O O Hf O O O Sm O Sm O O Mg Sm O Mg O Mg O Sm O O Mg O", "tags": "101111000111011101011101101001101000010001110000010101001001000001010111211112112111222122212111221211221122222222112222112121111211212112121221111111111111111111", "positions_angstrom": [[2.93, 7.081, 11.602], [4.583, 10.281, 6.331], [5.732, 6.037, 11.252], [0.772, 1.21, 11.116], [0.696, 10.164, 16.623], [8.282, 4.032, 10.281], [7.96, 3.932, 8.716], [3.571, 0.845, 5.573], [2.392, 4.998, 7.835], [1.271, 3.096, 13.137], [5.858, 6.854, 9.88], [8.665, 6.511, 12.1], [2.43, 1.911, 6.09], [4.065, 0.734, 11.775], [4.556, 3.132, 10.618], [3.351, 0.524, 10.195], [4.439, 0.126, 7.934], [1.585, 2.624, 11.618], [9.932, 1.533, 7.589], [9.449, 3.749, 11.344], [9.636, 0.976, 11.408], [4.497, 6.657, 12.125], [4.771, 2.489, 9.111], [4.871, 9.448, 14.006], [5.346, 4.489, 10.931], [3.667, 1.329, 8.735], [3.001, 6.571, 10.051], [2.744, 3.464, 5.661], [8.448, 7.494, 6.887], [9.296, 7.395, 13.261], [3.129, 4.595, 14.804], [3.612, 7.319, 6.618], [2.101, 6.324, 12.776], [7.721, 10.218, 6.149], [0.664, 5.128, 5.969], [2.115, 6.365, 8.666], [6.062, 6.389, 8.356], [9.094, 2.36, 12.097], [2.249, 4.91, 6.21], [8.604, 1.15, 8.443], [9.87, 1.815, 5.985], [2.94, 3.233, 10.872], [0.361, 8.91, 10.0], [9.026, 6.997, 10.619], [9.361, 3.34, 5.648], [0.924, 1.578, 5.52], [7.606, 2.42, 8.258], [9.434, 7.773, 8.165], [8.337, 8.736, 5.847], [10.144, 7.586, 9.576], [4.711, 6.505, 7.496], [5.119, 1.957, 11.601], [7.852, 10.403, 7.762], [9.457, 10.268, 12.387], [9.651, 4.77, 6.391], [9.295, 4.494, 7.964], [0.638, 6.326, 9.278], [6.132, 10.405, 5.804], [3.072, 6.178, 5.561], [9.334, 4.999, 12.403], [4.128, 8.732, 6.031], [7.008, 7.414, 7.581], [8.808, 6.131, 6.057], [6.715, 4.896, 8.346], [2.352, 7.602, 7.627], [0.57, 9.203, 15.266], [8.712, 0.802, 5.406], [2.512, 8.6, 11.913], [2.51, 1.845, 7.717], [8.914, 0.846, 9.972], [7.055, 6.224, 12.147], [0.466, 3.653, 10.824], [8.482, 1.257, 23.279], [0.785, 6.462, 19.326], [8.952, 9.934, 19.145], [7.647, 8.216, 18.992], [0.923, 3.886, 15.94], [8.451, 3.008, 21.324], [5.435, 7.526, 17.604], [8.524, 7.818, 15.772], [0.797, 8.243, 23.352], [4.317, -0.166, 17.775], [7.175, 0.455, 19.007], [1.931, 4.231, 18.429], [4.606, 4.745, 21.808], [8.485, 8.249, 23.288], [8.449, 9.996, 21.332], [6.382, 8.829, 14.222], [5.726, 2.999, 21.512], [3.236, 1.25, 23.29], [8.454, 6.507, 21.323], [4.402, 1.249, 19.784], [0.481, 6.502, 21.523], [3.664, 2.964, 18.871], [2.45, 6.764, 18.209], [7.166, 4.671, 19.521], [3.237, 8.24, 23.279], [7.195, 6.498, 22.905], [2.02, 1.59, 18.988], [9.862, 4.753, 21.81], [3.672, 2.331, 16.837], [0.996, 1.178, 16.174], [7.19, 3.003, 22.905], [3.202, 6.479, 21.33], [4.266, 6.481, 18.891], [2.92, -0.127, 19.185], [9.862, 8.248, 21.821], [3.196, 10.002, 21.334], [3.197, 2.99, 21.325], [3.235, 4.736, 23.285], [9.862, 1.251, 21.817], [0.795, 1.251, 23.347], [0.792, 4.751, 23.342], [7.193, 10.0, 22.913], [5.94, 9.352, 18.542], [1.666, 9.564, 17.773], [0.474, 3.001, 21.526], [1.946, 9.997, 22.922], [6.046, 8.246, 23.336], [0.475, 9.998, 21.539], [7.548, 2.66, 19.293], [2.345, 5.172, 16.593], [6.041, 4.75, 23.334], [4.417, 8.414, 19.712], [8.482, 4.757, 23.275], [6.627, 7.491, 15.972], [5.398, 1.163, 16.507], [4.399, 4.698, 19.764], [9.949, 4.976, 19.732], [1.945, 6.493, 22.915], [8.28, 6.152, 18.975], [8.518, 3.088, 17.73], [4.605, 1.25, 21.814], [4.342, 5.062, 17.288], [6.043, 1.256, 23.338], [9.591, 1.299, 19.655], [6.251, 2.699, 15.532], [4.613, 8.244, 21.812], [6.161, 4.327, 16.639], [5.721, 10.0, 21.528], [10.217, 8.197, 19.74], [1.946, 2.997, 22.913], [5.727, 6.495, 21.514], [10.106, 6.444, 17.797], [7.432, 5.832, 17.141], [0.664, 5.064, 13.947], [1.392, 6.632, 15.468], [8.682, 9.384, 14.222], [4.804, 9.966, 12.426], [3.871, 8.219, 14.401], [4.193, 6.121, 14.095], [2.567, 2.221, 14.85], [4.503, 0.334, 14.844], [10.344, 7.549, 16.272], [2.771, 1.239, 12.589], [1.651, 9.925, 10.827], [5.788, 2.768, 18.137], [0.273, 2.713, 17.918], [5.838, 5.848, 15.128], [6.515, 9.826, 16.644], [1.922, 8.125, 14.084], [9.688, 10.078, 17.279]]}, "notes_on_the_results": {"known_limit": "Where our DFT code holds a lanthanide's 4f shell in the core, it uses pslibrary's PAW files with an added f projector. That projector was set by agreement with VASP, so a repeat in VASP isn't wholly independent. "}, "run_times": ["melt and quench of 2 cells with the learned potential PET-MAD, 64 runs (162 atoms): 2,073 to 5,385 s each on 4 vCPUs (AMD EPYC, Intel Xeon).", "r²SCAN relaxation in our DFT code, 128 runs (162 atoms): 126 to 837 s each on 16 vCPUs (AMD EPYC, Intel Xeon).", "HSE06 single point in our DFT code, 4 runs (162 atoms): 454 to 574 s each on 16 vCPUs (AMD EPYC)."]}